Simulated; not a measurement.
{"formula": "Bi4V2O11", "space_group": "Cm", "property": "Seebeck coefficient against doping and temperature", "of": {"carriers": "holes"}, "method": {"name": "Boltzmann equation at a constant relaxation time, on r²SCAN's bands with spin–orbit coupling", "program": "The DFT code and BoltzTraP2 26.3.1"}, "notes": ["BoltzTraP2 interpolated the bands from 153 k-points that symmetry leaves distinct, and misses further points near the edges by about 2 meV.", "Each mass is that of one parabolic band with as many holes and the same conductivity or Seebeck coefficient.", "The values without an axis are for grains of all orientations side by side. In so low a symmetry the axes are the conductivity's principal ones, which are found anew at each doping and temperature.", "While one sign of carrier conducts, the coefficient depends on how the relaxation time changes with energy, and not on its length. The second set of values has scattering in proportion to the density of states, which in doped crystals missed measurements by more, nearly always falling short, and sometimes had the wrong sign.", "Doping only moves the Fermi level in the static crystal's bands, which is crude at 10²¹ per cm³. Phonon drag and polarons are left out, and whether the crystal can be so doped or so heated isn't calculated.", "The remaining notes are on the crystal's structure and ground state.", "With spin–orbit coupling a gap in r²SCAN is usually too narrow, so it needn't be nearer the real one than the gap without."], "caution": "Some of these results are doubtful; see the notes after them.", "values": {"net_doping_per_cm3": [1e+18, 1e+19, 1e+20, 1e+21], "seebeck_coefficient_microvolt_per_K": {"300 K": [664, 466, 271, 106], "600 K": [748, 550, 352, 162], "900 K": [788, 590, 392, 196]}, "seebeck_coefficient_with_scattering_by_density_of_states_microvolt_per_K": {"300 K": [602, 404, 210, 42], "600 K": [694, 495, 298, 116], "900 K": [750, 552, 354, 166]}, "seebeck_coefficient_by_axis_microvolt_per_K": {"best conducting": {"300 K": [657, 459, 264, 98], "600 K": [739, 541, 343, 152], "900 K": [773, 575, 376, 179]}, "second": {"300 K": [668, 470, 275, 107], "600 K": [748, 550, 353, 161], "900 K": [795, 597, 399, 207]}, "third": {"300 K": [701, 503, 310, 147], "600 K": [792, 594, 396, 202], "900 K": [834, 636, 438, 240]}}, "conductivity_over_relaxation_time_1e18_per_ohm_m_s": {"300 K": [0.0094, 0.094, 0.92, 7.4], "600 K": [0.0064, 0.064, 0.63, 5.4], "900 K": [0.0047, 0.047, 0.47, 4.2]}, "conductivity_over_relaxation_time_by_axis_1e18_per_ohm_m_s": {"best conducting": {"300 K": [0.019, 0.19, 1.9, 14], "600 K": [0.012, 0.12, 1.2, 10], "900 K": [0.0086, 0.086, 0.85, 7.4]}, "second": {"300 K": [0.0065, 0.065, 0.64, 5.3], "600 K": [0.0045, 0.045, 0.44, 3.8], "900 K": [0.0034, 0.034, 0.33, 3.0]}, "third": {"300 K": [0.0026, 0.026, 0.26, 2.7], "600 K": [0.0024, 0.024, 0.24, 2.4], "900 K": [0.0022, 0.022, 0.22, 2.2]}}, "fermi_level_below_the_valence_band_top_eV": {"300 K": [-0.14, -0.08, -0.01, 0.07], "600 K": [-0.34, -0.22, -0.1, 0.03], "900 K": [-0.56, -0.39, -0.21, -0.01]}, "conductivity_mass_in_electron_masses": {"300 K": [3.0, 3.0, 3.1, 3.8], "600 K": [4.4, 4.4, 4.5, 5.2], "900 K": [6.0, 6.0, 6.0, 6.7]}, "seebeck_mass_in_electron_masses": {"300 K": [3.7, 3.7, 3.7, 3.9], "600 K": [3.6, 3.6, 3.6, 3.4], "900 K": [3.3, 3.3, 3.2, 3.1]}, "highest_power_factor_over_relaxation_time_1e10_W_per_m_K2_s": {"300 K": 9.3, "600 K": 14, "900 K": 16}, "doping_at_that_power_factor_per_cm3": {"300 K": 5e+20, "600 K": 8e+20, "900 K": 1e+21}, "seebeck_coefficient_at_that_power_factor_microvolt_per_K": {"300 K": 154, "600 K": 183, "900 K": 196}, "gap_of_these_bands_eV": 2.65}, "structure": {"cell": {"a": 5.68, "b": 15.153, "c": 5.63, "beta": 92.21}, "sites": [["Bi", "4b", 0, 0.1612, 0], ["Bi", "4b", 0.0706, 0.3238, 0.4774], ["V", "2a", 0.0725, 0, 0.5125], ["V", "2a", 0.502, 0, 0.9422], ["O", "2a", 0.2795, 0, 0.119], ["O", "2a", 0.3731, 0, 0.6435], ["O", "2a", 0.9185, 0, 0.7546], ["O", "4b", 0.132, 0.3988, -0.0022], ["O", "4b", 0.3007, 0.2471, 0.2246], ["O", "4b", 0.3202, 0.2501, 0.7071], ["O", "4b", 0.4914, 0.4023, 0.3817]], "relaxed_in": "r²SCAN", "starting_structure": "a calculated one from the Alexandria database"}, "ground_state": {"method": "r²SCAN", "program": "dft", "energy_above_hull_meV_per_atom": 17, "magnetic_order": "none"}, "notes_on_the_results": {"notes": ["The bands have a gap of 2.65 eV, against a gap of 2.83 eV without spin–orbit coupling.", "Within 0.3 eV of their top, the valence bands have maxima at Γ (one valley), at the zone-boundary point k = (0.5, 0.5, −0.5) (2 valleys, with one spin, 0.12 eV lower), at a point near k = (0.35, 0.99, −0.33) (2 valleys, 0.21 eV lower) and at a point near k = (0.38, 0.01, −0.47) (2 valleys, with one spin, 0.27 eV lower). Here k is in the reciprocal axes of the conventional cell. Valleys with a barrier of under 15 meV between them count as one. Where the coupling parts the spins, a valley that is named for a point may lie beside it.", "The highest power factor is sought among the dopings of 10¹⁷ to 10²¹ per cm³ that give the coefficient the carriers' own sign, and leave the Fermi level within 0.5 eV of the gap. At 900 K it is still rising at one of those limits.", "The remaining notes are on the crystal's structure and ground state.", "The crystal's relaxation moved far from the starting structure.", "Such an estimate is often off by about 10 meV per atom. The estimate rests on a structure that a learned potential relaxed, and DFT didn't.", "Another structure of this formula, one from the Materials Project in space group P2_1/c, lies 11 meV per atom below the crystal.", "Without spin–orbit coupling, a wide gap in r²SCAN of an oxide of Bi is typically within about 10% of the measured edge of absorption."], "on_the_method": {"known_error": "In our only tests with gaps over 1 eV in r²SCAN, on three oxides and TiCoSb, whose gaps reach 2.2 eV, it fell short of all 14 measured coefficients, typically by a third."}}, "run_times": {"this_property": ["r²SCAN+SOC single point with band energies, 2 runs (17 atoms, 36 k-points): 56 s (bands at 64 k-points) and 82 s (bands at 125 k-points) on 16 vCPUs (AMD EPYC).", "BoltzTraP2, band interpolation and Boltzmann transport (17 atoms, 30 bands, 153 irreducible k-points): 7 s on 4 vCPUs (AMD EPYC).", "BoltzTraP2, band interpolation and search for valleys (17 atoms, 30 bands, 153 irreducible k-points): 2 s on 4 vCPUs (AMD EPYC).", "Together these used 37 vCPU-minutes."]}}